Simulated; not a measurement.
{"film": "phosphosilicate glass with one P to eight Si", "guest": "Al", "charge": "0", "method": "Plane-wave PAW DFT in our DFT code, at Γ, in fixed periodic cells with one added atom of the guest. Many starts were proposed by a learned potential, and r²SCAN found every structure here, with a cutoff of 330 eV, coarse grids and a held total spin. Energies are single points at those structures, with a free spin and the program's search for lower electronic states, in r²SCAN, r²SCAN+rVV10 and PBEsol at 570 eV, and in HSE06 and DD-PBE0 at 510 eV. (The cutoffs are smooth, and the program's warnings quote their upper ends, 10% higher.) Another method may prefer another site, spin or path than r²SCAN's. DD-PBE0 is PBE0 with 1/ε∞ of exact exchange, here 0.46. A full shell with a wide gap was tested for a magnetic state only in r²SCAN. There is no spin–orbit coupling, and no thermal or zero-point term. A cell's highest filled and lowest empty Kohn–Sham levels are given where they lie at the guest, shifted for its images, which can put them outside the gap.", "cells": "The film is modelled by 5 periodic cells, with no surface, which were chosen from 12 for a low energy and a wide gap. Each was built from chosen groups, with no dangling bond, by Wooten, Winer and Weaire's bond switching on our own rough springs, at a chosen 2.2 g/cm³, so its chemistry is assumed, and a deposited film has more defects. The learned potential PET-MAD-S 1.6 then relaxed each, with or without a brief anneal, and kept whichever of 50 or more local disturbances lowered it, and r²SCAN+rVV10 relaxed it to zero stress. This record uses 3 of them.", "check_against_measurements": "This film and charge haven't been checked. In the method's main check, which it missed, singly charged ions' barriers in SiO₂ and As₂Se₃ were about a quarter too low. Six looser comparisons were from 56% too low to 31% too high, and four disputed or doubtful measurements were missed by factors of 2 to 9.", "known_errors": "Cells' barriers scatter by a median 21% of their mean. A missed chain leaves a barrier too high, and a missed site too low. Searched twice as hard from another seed, 11 barriers under 2.8 eV moved by a mean of 7% (37% at worst). Higher ones are usually too high: 11 moved by a mean of 12% (39% at worst), mostly downwards. The RPA, at r²SCAN's structures, differed from 113 full shells' barriers by a mean of 4%, and VASP's r²SCAN from 14 barriers by 1%. In cells four times as large, 9 barriers at charge +1 moved by a mean of 1.4%, and 3 other saddles weren't found again. Real films have rarer and deeper traps, and other defects, than a few small cells do.", "film_alone": {"atoms_in_a_cell": {"Si": 32, "P": 4, "O": 74}, "density_g_per_cm3": 2.31, "r²SCAN_permittivity_at_Γ_as_a_median_of_three_cells": {"static": 4.0, "optical": 2.19}, "gap_at_Γ_eV": {"r²SCAN": 6.0, "r²SCAN+rVV10": 5.88, "PBEsol": 5.3, "HSE06": 7.1, "DD-PBE0": 10.04}}, "definitions": "A cell's barrier is the highest top on the lowest chain of hops found that takes the guest from its lowest site to a site at least 10 Å away, and counts from the lowest site. The search, in r²SCAN, pulled the guest from the low sites in many directions, ran elastic bands between some of them, converged the saddles that mattered, and relaxed to both sides of each. The other methods were run only at the first site and r²SCAN's one or two highest tops, so they can miss their own highest. It's that atom's own barrier, with no field and no other defect. The charge is the whole cell's, and the barrier has no correction for its images. The film's strain energy is that of its atoms as they stand, with the guest taken away, over the untouched film. Its lasting change compares the last site with the first, each emptied and relaxed. Two of the film's atoms count as bonded up to 0.33 Å over their covalent radii's sum, unless both are Si, Ge, B or P and they share two or more N, O or C neighbours. A bond is listed as broken or made only if their distance also changes by over 0.5 Å, and a metal's contacts with metals, Si or Ge aren't listed.", "this_charge's_mean_energy_over_the_stablest_at_mid-gap_eV": {"r²SCAN": 0.13, "HSE06": 0.53}, "mean_barrier_eV": {"r²SCAN": 5.59, "r²SCAN+rVV10": 5.52, "PBEsol": 4.83, "HSE06": 5.52, "DD-PBE0": 5.87}, "methods_spread_percent_of_r²SCAN's": 19, "methods_agree_on_the_cells'_order": true, "rates": {"about": "log₁₀ of the rate a second of such a move, from each method's mean barrier, with an assumed prefactor of 10¹³ a second, no field, and the film and the charge unchanged. An error of 0.2 eV is 1.5 powers of ten at 400 °C.", "100 °C": {"r²SCAN": -62.5, "r²SCAN+rVV10": -61.6, "PBEsol": -52.2, "HSE06": -61.6, "DD-PBE0": -66.3, "r²SCAN's_slowest_and_fastest_cells": [-68.4, -50.7]}, "400 °C": {"r²SCAN": -28.9, "r²SCAN+rVV10": -28.3, "PBEsol": -23.2, "HSE06": -28.3, "DD-PBE0": -30.9, "r²SCAN's_slowest_and_fastest_cells": [-32.1, -22.3]}}, "by_cell": {"cell 1": {"search": "9 paths that a learned potential proposed, 533 pulls (151 of them drawing together atoms of the film that had lost a bond) and 15 bands met 382 sites and 60 converged saddles, in 31,962 force calls, of which the last 6,483 gained little or nothing.", "barrier_eV": {"r²SCAN": 6.03, "r²SCAN+rVV10": 5.98, "PBEsol": 5.06, "HSE06": 5.92, "DD-PBE0": 6.26, "r²SCAN in VASP 6.6.1": 6.06}, "r²SCAN": {"lowest_site": {"film's_bonds_changed": {"broken": {"Si–O": 1, "P–O": 3}, "made": {"Si–O": 1, "P–O": 1}}, "neighbours_Å": "O 1.71, O 1.73, O 1.76, O 1.76", "guest's_Bader_charge_e": 2.6, "cell's_moment_μB": 1.0, "guest's_Hirshfeld_moment_μB": 0.01, "highest_filled_level": {"over_the_film's_valence_edge_eV": 3.52, "share_on_the_guest": 0.01}, "lowest_empty_level": {"over_the_film's_valence_edge_eV": 5.49, "share_on_the_guest": 0.01}, "film's_strain_energy_eV": 9.46, "atoms_within_3.6_Å_of_the_guest_xyz": "O 0.02 -1.70 -0.13; O 0.91 0.84 -1.21; O -1.62 0.58 0.34; O 0.77 0.45 1.52; O -2.02 0.55 -2.04; P -2.76 0.80 -0.65; P 2.13 0.72 2.07; Si -0.93 -2.92 0.23; P 1.99 0.78 -2.37; O 3.05 1.45 1.08; O -2.50 -2.55 0.21"}, "highest_top": {"distance_from_the_lowest_site_Å": 8.0, "film's_bonds_changed_since_then": {"broken": {"Si–O": 1, "P–O": 1}, "made": {"Si–O": 3, "P–O": 2}}, "neighbours_Å": "O 1.70, O 1.88", "guest's_Bader_charge_e": 1.8, "cell's_moment_μB": 1.0, "guest's_Hirshfeld_moment_μB": 0.6, "highest_filled_level": {"over_the_film's_valence_edge_eV": 1.46, "share_on_the_guest": 0.56}, "lowest_empty_level": {"over_the_film's_valence_edge_eV": 3.73, "share_on_the_guest": 0.53}, "film's_strain_energy_eV": 8.7, "atoms_within_3.6_Å_of_the_guest_xyz": "O -0.11 1.04 1.33; O 1.34 -1.23 0.48; O 1.28 -1.08 -2.00; O -1.36 2.18 -0.62; Si -0.96 2.36 0.98; Si 1.34 -2.26 -0.89; O -2.88 0.14 -0.14; O -0.22 -1.56 2.57; Si 1.30 -1.75 2.08; O -0.07 -2.97 -0.62; Si -2.64 1.32 -1.22"}, "hops": [{"top_eV": 4.0, "neighbours_at_the_top_Å": "O 1.67, O 1.69, O 1.94, O 2.15", "next_site_eV": 1.99, "neighbours_there_Å": "O 1.70, O 1.73, O 1.75, O 1.87", "guest_moves_Å": 2.0, "film's_largest_move_Å": 2.3, "lesser_sites_passed": 5}, {"top_eV": 4.77, "neighbours_at_the_top_Å": "O 1.78, O 1.84, O 1.84, O 2.18", "next_site_eV": 4.02, "neighbours_there_Å": "O 1.76, O 1.79, O 2.01", "guest_moves_Å": 2.6, "film's_largest_move_Å": 2.6, "lesser_sites_passed": 3}, {"top_eV": 5.59, "neighbours_at_the_top_Å": "O 1.82, O 2.02, O 2.03", "next_site_eV": 4.23, "neighbours_there_Å": "O 1.76, O 1.83, O 2.13", "guest_moves_Å": 1.6, "film's_largest_move_Å": 1.2, "lesser_sites_passed": 2}, {"top_eV": 6.03, "neighbours_at_the_top_Å": "O 1.70, O 1.88", "next_site_eV": 3.93, "neighbours_there_Å": "O 1.76, O 1.76, O 2.04", "guest_moves_Å": 5.0, "film's_largest_move_Å": 1.7, "lesser_sites_passed": 2}, {"top_eV": 4.87, "neighbours_at_the_top_Å": "O 1.73, O 1.98, O 2.03, O 2.38", "next_site_eV": 3.52, "neighbours_there_Å": "O 1.74, O 1.75, O 2.10", "guest_moves_Å": 1.1, "film's_largest_move_Å": 1.4, "lesser_sites_passed": 3}, {"top_eV": 5.38, "neighbours_at_the_top_Å": "O 1.69, O 2.02, O 2.22", "next_site_eV": 5.37, "neighbours_there_Å": "O 1.69, O 2.03, O 2.13", "guest_moves_Å": 1.5, "film's_largest_move_Å": 0.7}], "film's_bonds_changed_at_the_end": {"broken": {"Si–O": 1, "P–O": 1}, "made": {"Si–O": 3, "P–O": 2}}, "lasting_change_in_the_film_eV": -6.31}}, "cell 2": {"search": "11 paths that a learned potential proposed, 450 pulls (57 of them drawing together atoms of the film that had lost a bond) and 16 bands met 167 sites and 66 converged saddles, in 21,664 force calls, of which the last 7,231 gained little or nothing.", "barrier_eV": {"r²SCAN": 4.71, "r²SCAN+rVV10": 4.63, "PBEsol": 4.14, "HSE06": 4.65, "DD-PBE0": 4.94}, "r²SCAN": {"lowest_site": {"film's_bonds_changed": {"broken": {"P–O": 2}}, "neighbours_Å": "O 1.68, O 1.70, O 1.79, O 1.88", "guest's_Bader_charge_e": 2.59, "cell's_moment_μB": 1.0, "guest's_Hirshfeld_moment_μB": 0.02, "highest_filled_level": {"over_the_film's_valence_edge_eV": 2.59, "share_on_the_guest": 0.01}, "lowest_empty_level": {"over_the_film's_valence_edge_eV": 4.66, "share_on_the_guest": 0.01}, "film's_strain_energy_eV": 9.7, "atoms_within_3.6_Å_of_the_guest_xyz": "O -0.14 -1.10 -1.27; O 1.45 -0.13 0.87; O -0.60 1.68 -0.18; O -1.62 -0.16 0.95; P -1.92 1.61 0.68; Si 0.84 -1.56 -2.43; Si 2.05 0.52 2.18; Si -2.53 -1.46 1.41; O 2.39 -1.16 -2.10; O -1.44 -2.53 1.93; O 1.61 2.09 2.30"}, "highest_top": {"distance_from_the_lowest_site_Å": 2.8, "film's_bonds_changed_since_then": {"made": {"P–O": 2}}, "neighbours_Å": "O 2.01", "guest's_Bader_charge_e": 0.43, "cell's_moment_μB": 1.0, "guest's_Hirshfeld_moment_μB": 0.51, "highest_filled_level": {"over_the_film's_valence_edge_eV": 5.29, "share_on_the_guest": 0.5}, "film's_strain_energy_eV": 0.97, "atoms_within_3.6_Å_of_the_guest_xyz": "O 1.61 -0.73 -0.96; O 0.92 -2.52 0.61; P 1.96 -2.09 -0.44; O -2.26 1.28 -1.78; O -1.71 2.64 0.96; O -3.27 0.60 0.61; Si -3.35 0.38 -0.99; Si -0.49 -3.40 0.81; O 0.67 3.51 -0.05"}, "hops": [{"top_eV": 2.87, "neighbours_at_the_top_Å": "O 1.75, O 1.79, O 1.91", "next_site_eV": 2.17, "neighbours_there_Å": "O 1.72, O 1.80, O 1.97", "guest_moves_Å": 1.1, "film's_largest_move_Å": 4.0, "lesser_sites_passed": 5}, {"top_eV": 4.61, "neighbours_at_the_top_Å": "O 1.84", "next_site_eV": 4.06, "neighbours_there_Å": "O 1.96", "guest_moves_Å": 2.3, "film's_largest_move_Å": 2.5, "lesser_sites_passed": 2}, {"top_eV": 4.56, "neighbours_at_the_top_Å": "O 1.89", "next_site_eV": 3.89, "neighbours_there_Å": "O 1.92, O 1.94, Si 2.50", "guest_moves_Å": 2.7, "film's_largest_move_Å": 1.2, "lesser_sites_passed": 1}, {"top_eV": 4.71, "neighbours_at_the_top_Å": "O 2.01", "next_site_eV": 4.29, "neighbours_there_Å": "O 2.15", "guest_moves_Å": 7.5, "film's_largest_move_Å": 1.4, "lesser_sites_passed": 6}, {"top_eV": 4.65, "neighbours_at_the_top_Å": "O 1.93", "next_site_eV": 2.91, "neighbours_there_Å": "O 1.76, O 1.77, O 2.08", "guest_moves_Å": 1.5, "film's_largest_move_Å": 1.5, "lesser_sites_passed": 2}, {"top_eV": 4.57, "neighbours_at_the_top_Å": "O 1.68, P 2.30, O 2.31", "next_site_eV": 3.47, "neighbours_there_Å": "O 1.70, O 2.10, P 2.43", "guest_moves_Å": 4.7, "film's_largest_move_Å": 2.2}], "film's_bonds_changed_at_the_end": {"broken": {"P–O": 1}, "made": {"Si–O": 1, "P–O": 2}}, "lasting_change_in_the_film_eV": 0.0}}, "cell 3": {"search": "16 paths that a learned potential proposed, 626 pulls (181 of them drawing together atoms of the film that had lost a bond) and 16 bands met 402 sites and 78 converged saddles, in 36,531 force calls, of which the last 7,828 gained little or nothing. It had gone on from a lower site that was found after it first ended.", "barrier_eV": {"r²SCAN": 6.02, "r²SCAN+rVV10": 5.95, "PBEsol": 5.3, "HSE06": 5.99, "DD-PBE0": 6.42}, "r²SCAN": {"lowest_site": {"film's_bonds_changed": {"broken": {"Si–O": 4, "P–O": 2}, "made": {"Si–O": 4}}, "neighbours_Å": "O 1.72, O 1.72, O 1.72, O 1.75", "guest's_Bader_charge_e": 2.59, "cell's_moment_μB": 1.0, "film's_strain_energy_eV": 12.11, "atoms_within_3.6_Å_of_the_guest_xyz": "O 1.50 -0.78 -0.31; O -0.90 0.26 -1.45; O 0.28 1.43 0.92; O -0.88 -1.09 1.05; Si 1.64 2.07 0.42; O 1.67 1.90 -1.20; Si -2.39 0.77 -1.59; Si 1.88 -2.06 -1.15; P -1.97 -2.10 1.14; O 2.91 1.41 1.19; O -2.71 2.04 -0.66; O 1.10 -3.37 -0.60; O 1.40 -1.95 -2.68"}, "highest_top": {"distance_from_the_lowest_site_Å": 2.9, "film's_bonds_changed_since_then": {"broken": {"Si–O": 4}, "made": {"Si–O": 4, "P–O": 2}}, "neighbours_Å": "O 1.90", "guest's_Bader_charge_e": 0.74, "cell's_moment_μB": 1.0, "guest's_Hirshfeld_moment_μB": 0.25, "film's_strain_energy_eV": 1.83, "atoms_within_3.6_Å_of_the_guest_xyz": "O -1.16 -0.25 -1.48; P -1.86 -1.52 -1.86; O 0.10 1.70 2.56; O 2.55 1.63 -0.59; O -1.59 -2.62 -0.82; O 1.42 0.10 -2.84; O 2.25 0.27 2.47; O 0.89 2.62 -2.02; O 2.21 -2.19 1.52"}, "hops": [{"top_eV": 5.58, "neighbours_at_the_top_Å": "O 1.69, O 1.76, O 1.76, O 1.77", "next_site_eV": 0.14, "neighbours_there_Å": "O 1.72, O 1.73, O 1.73, O 1.75", "guest_moves_Å": 0.0, "film's_largest_move_Å": 2.6, "lesser_sites_passed": 3}, {"top_eV": 4.1, "neighbours_at_the_top_Å": "O 1.66, O 1.68, O 1.71", "next_site_eV": 1.26, "neighbours_there_Å": "O 1.69, O 1.71, O 1.72, O 1.81", "guest_moves_Å": 1.6, "film's_largest_move_Å": 2.0}, {"top_eV": 6.02, "neighbours_at_the_top_Å": "O 1.90", "next_site_eV": 0.71, "neighbours_there_Å": "O 1.70, O 1.70, O 1.80, O 1.88", "guest_moves_Å": 3.2, "film's_largest_move_Å": 3.2, "lesser_sites_passed": 16}, {"top_eV": 4.08, "neighbours_at_the_top_Å": "O 1.70, O 1.77, O 1.89, O 2.05, O 2.32", "next_site_eV": 1.44, "neighbours_there_Å": "O 1.68, O 1.71, O 1.73, O 1.98", "guest_moves_Å": 2.9, "film's_largest_move_Å": 2.1}, {"top_eV": 5.17, "neighbours_at_the_top_Å": "O 1.76, O 1.88, O 1.98", "next_site_eV": 1.6, "neighbours_there_Å": "O 1.72, O 1.72, O 1.73, O 1.80", "guest_moves_Å": 1.6, "film's_largest_move_Å": 2.7, "lesser_sites_passed": 2}, {"top_eV": 5.87, "top_is": "the highest point of a pull or a band, as no saddle converged", "neighbours_at_the_top_Å": "O 1.70, O 1.96, O 2.15, Si 2.31", "next_site_eV": 4.89, "neighbours_there_Å": "O 1.69, O 1.79, O 1.97, Si 2.34", "guest_moves_Å": 5.9, "film's_largest_move_Å": 4.3, "lesser_sites_passed": 7}], "film's_bonds_changed_at_the_end": {"broken": {"Si–O": 5}, "made": {"Si–O": 4, "P–O": 2}}, "lasting_change_in_the_film_eV": -6.34}}}, "doubts": ["Some of these results are doubtful; see the notes after them."], "notes_on_the_results": {"doubts": ["At the lowest site in cell 3, in PBEsol, an electron lies in the film, away from the guest.", "At the lowest site in cell 3, in r²SCAN, r²SCAN+rVV10, HSE06 and DD-PBE0, much of the spin lies in the film, away from the guest.", "At the highest top in cell 3, in r²SCAN, r²SCAN+rVV10, PBEsol, HSE06 and DD-PBE0, an electron lies in the film, away from the guest."]}, "run_times": ["further relaxations at one charge, in r²SCAN at the searches' cutoff, in our DFT code, 3 runs (111 atoms): 76 to 89 s each on one H200.", "a stretch of the search for hops, in r²SCAN at the searches' cutoff, in our DFT code, 9 runs (111 atoms): 681 to 1,929 s each on one H200.", "searches for saddles and their ends with a learned potential, and not DFT, 8 runs (111 atoms): 323 to 894 s each on one shared H100.", "saddles from proposed paths, in r²SCAN at the searches' cutoff, in our DFT code, 3 runs (111 atoms): 373 to 430 s each on one H200.", "bands that could complete a lower chain, in r²SCAN at the searches' cutoff, in our DFT code, 2 runs (111 atoms): 149 to 211 s each on one H100.", "a stretch of the search for hops, in r²SCAN at the searches' cutoff, in our DFT code, 3 runs (111 atoms): 569 to 1,675 s each on one H100.", "single points in r²SCAN, with the search for lower states, in our DFT code, 12 runs (110 to 111 atoms): 142 to 965 s each on 8 vCPUs (AMD EPYC, AMD EPYC 9755, Intel Xeon 6975P-C).", "single points in r²SCAN, then r²SCAN+rVV10, then PBEsol, with the search for lower states, in our DFT code, 8 runs (111 atoms): 190 to 446 s each on 8 vCPUs (AMD EPYC, AMD EPYC 9755, Intel Xeon 6975P-C).", "single points in HSE06, then DD-PBE0, with the search for lower states, in our DFT code, 4 runs (111 atoms): 24 to 33 s each on one H200.", "single points in HSE06, then DD-PBE0, with the search for lower states, in our DFT code, 4 runs (111 atoms): 22 to 40 s each on one H100.", "relaxations of the film with the guest taken out, in r²SCAN at the searches' cutoff, in our DFT code, 4 runs (110 atoms): 349 to 770 s each on 4 vCPUs (AMD EPYC, AMD EPYC 9755).", "saddles from proposed paths, in r²SCAN at the searches' cutoff, in our DFT code (111 atoms): 229 s on one H100."]}